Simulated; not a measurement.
{"formula": "B2O3", "space_group": "P3_121", "property": "core-level shift in X-ray photoemission", "of": {"line": "B 1s", "reference": "ZrB₂, in space group 191"}, "method": {"name": "r²SCAN without spin–orbit coupling, with a core electron taken out of one atom in a supercell of 60 atoms, and the valence electrons relaxed (ΔSCF). Our own script subtracts the reference crystal's result", "program": "VASP 6.6.1, with our DFT code and pydefect 0.10.1 for a charged supercell's images", "known_error": "In our tests on 16 lines of oxides with a gap, 11 shifts were 0.4 to 1.5 eV above the measured ones, by 1.1 on average, and the others, which were Ti's and those of the narrow-gap Bi₂O₂Se, were up to 0.8 below them."}, "notes": ["The hole leaves the supercell charged. The screening part includes a correction of +0.93 eV for its periodic images, with the electrons' permittivity of 2.7 that our DFT code gives in r²SCAN.", "Counted from the valence band's top, as the known error's measurements of such crystals are too, a shift tells as much of that top as of the atom's charge. Counted from the Fermi level, as most spectra are, the line would lie higher by up to that top's real distance from the conduction band. The top is r²SCAN's, whose error differs between kinds of state, so a small shift between two crystals with unlike tops may be the functional's.", "A positive shift is a higher binding energy than the reference's. The initial-state part is from the level's depth in the ground state, and the screening part is positive where the hole is screened less well than in the reference. Satellites, vibrations and surfaces are left out.", "The level's depth is from the crystal's own cell, and the screening part from two runs of the supercell with the same settings, with the hole and without. There the hole's atom is a species of its own, and the others may have softer PAW files.", "The reference was calculated at its measured structure.", "The remaining notes are on the crystal's structure and ground state.", "The gap in r²SCAN is typically 20 to 30% too narrow, by our tests."], "structure": {"cell": {"a": 4.346, "c": 8.398}, "sites": [["B", "6c", 0.1682, 0.3977, 0.8914], ["O", "3a", 0.8398, 0, "1/3"], ["O", "6c", 0.1431, 0.5454, 0.462]], "relaxed_in": "r²SCAN", "starting_structure": "a measured one from the Crystallography Open Database"}, "values": {"binding_energy_from_the_valence_band_top_eV": 189.32, "binding_energy_shift_eV": 1.42, "initial_state_part_eV": -1.88, "screening_part_eV": 3.29, "counted_from": "the valence band's top", "reference_counted_from": "the Fermi level"}, "ground_state": {"method": "r²SCAN", "program": "our DFT code", "energy_above_hull_meV_per_atom": 0, "magnetic_order": "none"}, "run_times": {"this_property": ["Our DFT code, r²SCAN DFPT permittivity and Born charges with their ground state (15 atoms, 81 k-points, further k-points of its own for the field's response): 8 s on 16 vCPUs (AMD EPYC).", "pydefect, image-charge correction: 2 s on 4 vCPUs (AMD EPYC).", "Its runs, timed or not, include those on its reference."]}}